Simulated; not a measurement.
{"formula": "NaCaSiO3(OH)", "space_group": "P2_1", "property": "elastic stiffness", "method": {"name": "r²SCAN, from the stresses under strains of about 1% with the atoms relaxed, at 0 K", "program": "dft", "known_error": "In our tests of r²SCAN on semiconductors and insulators without moments, the bulk modulus was typically 6% from the measured one (167 crystals), and the shear modulus 4%, mostly too high (57)."}, "notes": ["The constants are the independent ones, in Voigt's notation, with x along a and y in the plane of a and b.", "The first three moduli are a polycrystal's, as Hill's means of Reuss's and Voigt's bounds, and they give the sound speeds and the Debye temperature. The hydrostatic bulk modulus is a single crystal's, in the limit of zero pressure. The minimum conductivity is Cahill's estimate of what vibrations alone would carry in the same solid fully disordered, at high temperature, and isn't the crystal's.", "An elastically stable crystal can still have unstable vibrations.", "The remaining notes are on the crystal's structure and ground state.", "The gap in r²SCAN is typically 20 to 30% too narrow, by our tests."], "values": {"bulk_modulus_GPa": 87.8, "shear_modulus_GPa": 48.2, "young_modulus_GPa": 122, "poisson_ratio": 0.27, "elastically_stable": true, "elastic_constants_GPa": {"C11": 129, "C12": 67.7, "C13": 59.7, "C22": 153, "C23": 54.2, "C33": 150, "C44": 51.6, "C55": 57.3, "C66": 54.3, "C15": -0.6, "C25": 8.9, "C35": 12.4, "C46": 5.8}, "density_g_per_cm3": 2.8, "hydrostatic_bulk_modulus_GPa": 87.3, "bulk_modulus_bounds_GPa": [87.3, 88.4], "shear_modulus_bounds_GPa": [47.1, 49.3], "universal_anisotropy_index": 0.25, "bulk_over_shear_modulus": 1.82, "young_moduli_along_x_y_z_GPa": [88.7, 113, 115], "linear_compressibilities_along_x_y_z_per_TPa": [4.15, 3.39, 3.91], "longitudinal_sound_speed_km_per_s": 7.38, "transverse_sound_speed_km_per_s": 4.15, "mean_sound_speed_km_per_s": 4.62, "debye_temperature_K": 608, "minimum_lattice_thermal_conductivity_W_per_m_K": 1.7}, "structure": {"cell": {"a": 5.4, "b": 7.033, "c": 5.453, "beta": 116.46}, "sites": [["Na", "2a", 0.1376, 0, 0.2572], ["Ca", "2a", 0.504, 0.2516, -0.007], ["H", "2a", 0.4603, 0.268, 0.4639], ["Si", "2a", 0.1566, 0.5116, 0.3737], ["O", "2a", 0.1755, 0.0024, 0.802], ["O", "2a", 0.2651, 0.5047, 0.7032], ["O", "2a", 0.2885, 0.6928, 0.2884], ["O", "2a", 0.2888, 0.315, 0.2948]], "relaxed_in": "r²SCAN", "starting_structure": "a measured one from the Crystallography Open Database"}, "ground_state": {"method": "r²SCAN", "program": "dft", "energy_above_hull_meV_per_atom": 0, "magnetic_order": "none"}, "run_times": {"this_property": ["r²SCAN relaxation in a fixed cell for the elastic constants, 9 runs (16 atoms, 96 k-points): from 9 s (2 steps) to 30 s (6 steps) on 16 vCPUs (AMD EPYC), summing to 3.4 min."]}}